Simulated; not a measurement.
{"formula": "La4Co2Ag5", "space_group": "P2/m", "property": "magnetic ground state among collinear orders", "method": {"name": "r²SCAN", "program": "dft", "known_error": "On metals of V to Ni other than oxides and halides in our tests, it told rightly whether a magnet has a net moment or is an antiferromagnet in 82 of 96, made strong magnets' net moments 14% too large on average, and gave moments to 13 of 22 that have no magnetic order. Its competing phases and elements may have used any of our builds. Put on one zero, their energies agreed within 0.13 meV per atom in nine of ten, but about one magnetic run in fifty ended in another state."}, "notes": ["The moments are spins alone, and a site's is that within a sphere whose radius is about 0.4 of its atom's shortest bond.", "A label such as La1 counts that element's sites, in the structure's order.", "Moments that are too large can reverse the polarisation's sign, as they do in iron.", "r²SCAN puts the magnetic metals Cr, Fe and Co too low in energy beside many of their compounds, so one that has been made can seem unstable, most of all where that element is among its competing phases.", "In our tests r²SCAN made most magnetic metals' net moments too large, a few by over half. A weak moment can be several times too large, and even a large one may not be real."], "caution": "Some of these results are doubtful; see the notes after them.", "values": {"magnetic_order": "ferromagnetic", "kind_of_order_is_decided_in_this_method": false, "net_moment_μB_per_formula_unit": 1.11, "magnetisation_T": 0.049, "site_moments_μB": {"La1": -0.15, "La2": -0.1, "Co": 1.29}, "spin_polarisation_at_fermi_level_percent": -19, "list_of_orders": [{"order": "parallel spins", "energy_meV_per_magnetic_atom": 0}, {"order": "spins opposed in none of the Co–Co pairs at 2.26 Å, none at 4.07 Å, none at 6.72 Å and all at 6.97 Å", "energy_meV_per_magnetic_atom": 0.3}, {"order": "spins opposed in none of the Co–Co pairs at 2.26 Å, none at 4.07 Å, all at 6.72 Å and none at 6.97 Å", "energy_meV_per_magnetic_atom": 1.2}, {"order": "spins opposed in none of the Co–Co pairs at 2.26 Å, none at 4.07 Å, all at 6.72 Å and all at 6.97 Å", "energy_meV_per_magnetic_atom": 6.3}, {"order": "spins opposed in all of the Co–Co pairs at 2.26 Å, none at 4.07 Å, none at 6.72 Å and all at 6.97 Å", "energy_meV_per_magnetic_atom": 111}]}, "structure": {"cell": {"a": 7.448, "b": 4.067, "c": 8.718, "beta": 93.34}, "sites": [["La", "2m", 0.2668, 0, 0.592], ["La", "2m", 0.2989, 0, 0.1527], ["Co", "2n", 0.4376, 0.5, 0.3784], ["Ag", "1b", 0, 0.5, 0], ["Ag", "2n", 0.0596, 0.5, 0.3382], ["Ag", "2n", 0.3488, 0.5, 0.8712]], "relaxed_in": "r²SCAN", "starting_structure": "a calculated one from the Alexandria database"}, "ground_state": {"method": "r²SCAN", "program": "dft", "energy_above_hull_meV_per_atom": 97}, "notes_on_the_results": {"notes": ["By their coarse meshes of k-points, the list's energies can be several meV off.", "The polarisation is averaged over about 0.1 eV, and is negative since it favours the minority spin.", "The magnetic order is undecided, since the lowest states are too close to rank with confidence. One of them has opposed spins and no net moment, and the values are for another.", "This is the lowest state found from 18 collinear starts. The list's distances and energies, per Co, are from rougher runs with fewer k-points, on the structure relaxed from parallel spins. With the two compared states relaxed and with the full k-points, the best other state lies 1.3 meV per Co higher. The list leaves out further states, from +10.4 up."]}}